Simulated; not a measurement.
{"formula": "Sr4As2N", "space_group": "I4/mmm", "property": "Bader charges", "method": {"name": "r²SCAN+rVV10, with Bader's analysis of the density", "program": "our DFT code", "known_error": "In our tests on over 100 crystals, our DFT code's and VASP's mean charges of an element differed by 0.01 e in the median, and by about 0.3 e at most, in perchlorates, where our DFT code's match a calculation with all the electrons."}, "notes": ["Sites are numbered by element in the order of the structure's list, and are given only where an element's atoms differ by 0.05 e or more.", "A Bader charge is not an oxidation state: in a salt it's usually smaller, and in an alloy it also counts how the atoms share the space.", "Our own script averages the atoms' charges, and gives any maximum of the density on a bond between two like atoms of a non-metal or metalloid to those atoms.", "Electrons between the atoms, as in an electride, count as an atom's unless the density has a maximum there.", "The remaining notes are on the crystal's structure and ground state.", "r²SCAN+rVV10 can give a metal moments that are too large, or that the real one lacks, and can choose the wrong order."], "caution": "The crystal's structure or ground state is in some doubt; see the notes after the results.", "structure": {"cell": {"a": 4.9, "c": 16.203}, "sites": [["Sr", "4c", 0, 0.5, 0], ["Sr", "4e", 0, 0, 0.171], ["As", "4e", 0, 0, 0.3639], ["N", "2a", 0, 0, 0]], "relaxed_in": "r²SCAN+rVV10", "starting_structure": "a calculated one from the Alexandria database"}, "values": {"mean_charges_e": {"Sr": 1.4, "As": -1.96, "N": -1.68}, "charges_of_unlike_sites_e": {"Sr1": 1.36, "Sr2": 1.44}, "mean_basin_volumes_Å3": {"Sr": 20.1, "As": 48.1, "N": 18.0}}, "ground_state": {"method": "r²SCAN+rVV10", "program": "our DFT code", "energy_above_hull_meV_per_atom": 75, "magnetic_order": "ferromagnetic", "kind_of_order_is_decided_in_this_method": false}, "notes_on_the_results": {"notes": ["The remaining notes are on the crystal's structure and ground state.", "The magnetic order is undecided, since the lowest states are too close to rank with confidence."]}, "run_times": {"this_property": ["Our DFT code, r²SCAN+rVV10 single point with Bader charges (7 atoms, 576 k-points, spin-polarised): 36 s on 16 vCPUs (AMD EPYC)."]}}